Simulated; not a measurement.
{"formula": "Ca6SnO8", "space_group": "Fm-3m", "property": "point defect", "of": {"defect": "F on O's site", "site": ["O", "24e", 0.2208, 0, 0]}, "method": {"name": "r²SCAN supercell at one k-point, searched from several starting structures in PBEsol, corrected for its size, and set against HSE06's band edges", "program": "VASP 6.6.1, with our DFT code for the band edges and the permittivity, and pydefect 0.10.1 for the correction", "known_error": "Twenty donors' levels were 0.15 eV from measured ones on average, but the seven deeper than 0.1 eV were 0.4 off and the worst 1.4; formation energies were 0.5 eV off for Schottky and Frenkel pairs, nearly all in halides, and a like calculation of neutral oxygen vacancies was 0.8 eV off."}, "notes": ["The remaining notes are on the crystal's structure and ground state.", "The gap in r²SCAN is typically 20 to 30% too narrow, by our tests."], "caution": "Some of these results are doubtful; see the notes after them.", "structure": {"cell": {"a": 9.521}, "sites": [["Ca", "24d", 0, 0.25, 0.25], ["Sn", "4a", 0, 0, 0], ["O", "8c", 0.25, 0.25, 0.25], ["O", "24e", 0.2208, 0, 0]], "relaxed_in": "r²SCAN", "starting_structure": "a calculated one, made by putting other elements into a structure from the Materials Project or the Crystallography Open Database and relaxing it with the learned potential PET-OMat"}, "values": {"host_band_gap_eV": 4.9, "stable_charges": null, "transition_levels": [{"charges": "+1/0", "above_valence_band_eV": null, "below_conduction_band_eV": null}, {"charges": "0/-1", "above_valence_band_eV": null, "below_conduction_band_eV": null}], "formation_energy_with_fermi_level_at_valence_band_top_eV": {"+1": -2.39, "0": null, "-1": 5.92}, "formation_energy_with_fermi_level_in_mid_gap_eV": 0.06, "growth_for_these_energies": {"favours_the_defect": "most", "chemical_potentials_from_elements_at_0_K_eV": {"F": -4.71, "O": -3.12}, "in_equilibrium_with": ["the phases into which the crystal would decompose, in its place", "elemental Sn", "solid Ca₂SnO₄ from the Materials Project", "solid CaF₂ from the Materials Project"]}, "unpaired_electrons": {"+1": 0, "0": 1, "-1": 0}}, "ground_state": {"method": "r²SCAN", "program": "our DFT code", "energy_above_hull_meV_per_atom": 14, "magnetic_order": "none"}, "notes_on_the_results": {"notes": ["Charges from +1 to −1 were calculated, in a supercell of 60 atoms whose images lie 9.5 Å apart. There, at one mean-value k-point, away from Γ, VASP relaxed 13 defect structures with PBEsol, and then, with r²SCAN, the best at each charge that the defect held. A relaxation stops, often at its first step in the second functional, once it is predicted to gain under 4 meV more in the first or 8 meV in the second, and that gain is counted. One that runs out of steps may have up to 50 meV left. The size correction (after Kumagai and Oba) uses a static permittivity of 11.1. Of two sites it is on the one that is lowest at a charge of +1, by 0.20 eV in PBEsol. Its other charges were started only there, and on another site its levels may differ.", "Aligned by the mean electrostatic potential, HSE06's valence-band top lies 0.73 eV below r²SCAN's, and its conduction-band bottom 0.29 eV above r²SCAN's, whose gap is 3.89 eV with the supercell's settings. These values leave out spin–orbit coupling, which hardly changes the ground state's gap. Unless it is said below, a deep level stays put while those edges move, so its depth changes by that edge's shift.", "The charges' crossing (+1/−1) lies 4.16 eV above the valence-band top.", "At a charge of +1, it has 1 Sn at 2.39 Å and 4 Ca at 2.46 Å, where O had 1 Sn at 2.10 Å and 4 Ca at 2.40 Å. At a charge of −1, it has 4 Ca at 2.51 Å, where O had 1 Sn at 2.10 Å and 4 Ca at 2.40 Å (of which 1 Sn is now 3.08 Å away), and lies 1.0 Å off the site. At a charge of 0 the defect has the localised electron. 38% of its orbital is on one Sn, with 48% in all on four O nearby. The Sn's 5 bonds to O, of 2.06 Å, lengthen by between 0.02 and 0.14 Å, and its bond to F, of 2.39 Å, lengthens by 0.48 Å.", "These energies put the crystal 14 meV per atom above its competing phases of other formulas, which is within the functional's error, so it is taken as level with them, which narrows the chemical potentials' range or fixes them.", "The following capture's numbers are only for information, and aren't settled, since the energy of one of its two charges isn't. At a charge of 0 the defect can capture a hole from the valence-band top, which frees 3.79 eV. The atoms then move, by 3.0 amu^½ Å in mass-weighted distance, and give 1.71 eV to phonons, so the emission peaks at 2.08 eV. Of that relaxation, 0.40 eV is the correction for the cell's size, mostly for the ions' polarisation beyond it. The motion and its forces are only those within the cell. By the forces that set off that motion, the phonons' mean energy is 47 meV, and so the Huang–Rhys factor is 36. That makes the band 0.67 eV wide at half its height in the cold, and 0.79 eV at 300 K. The two states' parabolas cross 0.63 eV up, which is the classical barrier to capture without light. Any error in HSE06's gap passes into these energies.", "At a charge of 0 the electron is loosely trapped. In our tests such ones came out up to 1.1 eV deeper than in HSE06, so that charge's energy and levels aren't settled.", "These numbers aren't settled, and are only for information. The charges that came out stable are +1, 0 and −1. With the Fermi level at the valence-band top, the formation energy came out at 1.40 eV at a charge of 0. A localised carrier's energy is from an orbital of the distorted cell without it, and moves with its band edge from r²SCAN to HSE06. Counted from the valence-band top, the runs put the level (+1/0) at 3.79 eV and the level (0/−1) at 4.52 eV.", "F₂ and O₂ are taken as no richer than at 1000 K and 1 bar, and all else is at 0 K. With the Fermi level less than 2.39 eV above the valence-band top its energy is below zero, so it would form until it had pushed the Fermi level back.", "Only the nearest neighbours are listed, so longer bonds may be left out. HSE06 often makes so wide a gap too narrow, by a few tenths of an eV or, in the widest, by over 2 eV, so levels may lie further from one edge or both than is given, and one just inside the true gap may be missed. The edges' error also passes into the formation energies of charged states, and of those with a shallow or localised carrier."]}, "run_times": {"this_property": ["Our DFT code, r²SCAN single point (15 atoms, 4×4×4 k-mesh): 5 s on 4 vCPUs (Intel Xeon).", "Our DFT code, HSE06 single point with band energies (15 atoms, 3×3×3 k-mesh, bands at 1 k-point): 18 s on 16 vCPUs (AMD EPYC).", "Our DFT code, r²SCAN single point with band energies (15 atoms, 5×5×5 k-mesh, bands at 4 k-points): 10 s on 4 vCPUs (AMD EPYC).", "Our DFT code, r²SCAN DFPT Γ-point phonons, permittivity and Born charges with their ground state (15 atoms, 4×4×4 k-mesh, further k-points of its own for the field's response): 35 s on 16 vCPUs (Intel Xeon).", "pydefect, finite-size charge corrections, 16 runs: 2 to 5 s each on 4 vCPUs (AMD EPYC), summing to 49 s.", "Its runs, timed or not, include those on the perfect crystal, and any on an element, but not those behind its hull of competing phases."]}}